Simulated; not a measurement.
{"formula": "Rb3TlSb2", "space_group": "Ibam", "property": "relaxed structure and formation energy", "method": {"name": "r²SCAN+rVV10", "program": "dft"}, "notes": ["The values with spin–orbit coupling rest on a further run, with no atom moved. All the others leave it out.", "The hull is built from a list of measured and predicted phases of these elements, in the same method. Most of those were relaxed by a learned potential and then loosely by DFT, which in a few left the potential's cell as it was.", "Without spin–orbit coupling, which lowers free atoms of Tl, Pb, Bi and Po, the cohesive energy is too high.", "A label such as Rb1 counts that element's sites, in the structure's order.", "The formation energy is relative to bcc Rb, hcp Tl and rhombohedral Sb.", "Our list of phases has no other structure of this formula, so none was compared.", "Without spin–orbit coupling, a narrow gap in r²SCAN+rVV10 of a compound of Sb, Te, Hg or Tl can be too wide as well as too narrow.", "With spin–orbit coupling a gap in r²SCAN+rVV10 is usually too narrow, so it needn't be nearer the real one than the gap without."], "structure": {"cell": {"a": 8.638, "b": 15.672, "c": 7.676}, "sites": [["Rb", "4a", 0, 0, 0.25], ["Rb", "8j", 0.2054, 0.329, 0], ["Tl", "4b", 0.5, 0, 0.25], ["Sb", "8j", 0.193, 0.6, 0]], "relaxed_in": "r²SCAN+rVV10", "before_relaxation": {"source": "a calculated one from the Alexandria database", "space_group": "Ibam", "cell": {"a": 8.946, "b": 15.778, "c": 7.882}, "sites": [["Rb", "4a", 0, 0, 0.25], ["Rb", "8j", 0.1888, 0.3243, 0], ["Tl", "4b", 0.5, 0, 0.25], ["Sb", "8j", 0.1938, 0.5965, 0]]}}, "values": {"formation_energy_eV_per_atom": -0.452, "energy_above_hull_meV_per_atom": 28, "cohesive_energy_eV_per_atom": 2.19, "band_gap_eV": 0.72, "gap_is_direct": false, "least_direct_gap_eV": 0.77, "density_g_per_cm3": 4.5, "volume_Å3_per_atom": 43.3, "magnetic_order": "none", "formation_energy_with_spin_orbit_eV_per_atom": -0.459, "band_gap_with_spin_orbit_eV": 0.59, "least_direct_gap_with_spin_orbit_eV": 0.61, "dimensions_of_bonding": 3, "is_polar": false, "nearest_neighbours_Å": {"Tl–Sb": 2.99, "Rb–Sb": 3.62}, "neighbours": {"Rb1": "4 Sb at 3.63 Å and 6 Rb (2 at 3.84 and 4 at 4.16 Å)", "Rb2": "5 Sb at 3.62 to 4.25 Å, 2 Tl at 3.74 Å and 4 Rb (2 at 4.16 and 2 at 4.63 Å)", "Tl": "4 Sb at 2.99 Å and 4 Rb at 3.74 Å", "Sb": "2 Tl at 2.99 Å (80° apart) and 6 Rb at 3.62 to 4.00 Å [1 more Rb at 4.25 Å]"}, "shortest_distances_of_other_pairs_Å": {"Tl–Tl": 3.84}, "lowest_mixture_of_other_formulas": [{"formula": "Rb6TlSb3", "space_group": "P2_1/m", "share_of_atoms": 0.556, "formation_energy_eV_per_atom": -0.512, "structure_is_by_analogy": true}, {"formula": "RbSb", "space_group": "P2_1/c", "share_of_atoms": 0.222, "formation_energy_eV_per_atom": -0.569, "structure_is_from": "the Materials Project"}, {"formula": "RbTl2Sb", "space_group": "P2_1/m", "share_of_atoms": 0.222, "formation_energy_eV_per_atom": -0.311, "structure_is_by_analogy": true}], "energy_above_that_mixture_meV_per_atom": 28}, "notes_on_the_results": {"notes": ["DFT reaches this structure both by itself and after a learned potential has taken the relaxation's first steps. No distortion of lower symmetry was looked for, except any that an order of spins or orbitals brings, so the crystal may be unstable against one.", "No moments survive from a start with parallel spins.", "The band gap is indirect, from a point near k = (0.2, 0, 0.17) to a point near k = (0, 1, 0.25). The least direct gap lies at Γ. Here k is in the reciprocal axes of the conventional cell.", "Spin–orbit coupling changes the gap by at most a third, and on average narrows the direct gaps by under a third of the least one, so the bands are taken not to be inverted by it."], "on_the_method": {"known_error": "On compounds with a large volume per atom in our tests, it missed measured formation enthalpies by 0.06 eV per atom and volumes by 1.7% on average. Its competing phases and elements may have used any of our builds. Put on one zero, their energies agreed within 0.13 meV per atom in nine of ten, but about one magnetic run in fifty ended in another state."}}, "run_times": {"relaxation_and_ground_state": ["The learned potential PET-MAD, first guess at the structure, which DFT may not use (12 atoms): 15 s on 4 vCPUs (AMD EPYC).", "r²SCAN+rVV10 single point, 3 runs (12 atoms): from 18 s (32 k-points) to 28 s (16 k-points, spin-polarised) on 4 vCPUs (Intel Xeon), summing to 73 s.", "r²SCAN+rVV10 relaxation, 2 runs (12 atoms): 13 s (75 k-points, 2 steps) and 17 s (32 k-points, 7 steps) on 16 vCPUs (Intel Xeon).", "r²SCAN+rVV10 relaxation (12 atoms, 16 k-points, 5 steps): 23 s on 4 vCPUs (Intel Xeon).", "r²SCAN+rVV10 single point with band energies, 2 runs (12 atoms, 48 k-points): 7 s (bands at 67 k-points) and 11 s (bands at 39 k-points) on 16 vCPUs.", "r²SCAN+rVV10 single point with band energies (12 atoms, 48 k-points, bands at 10 k-points): 27 s on 4 vCPUs (Intel Xeon).", "r²SCAN+rVV10+SOC single point with band energies, 2 runs (12 atoms, 32 k-points): 27 s (bands at 10 k-points) and 33 s (with a search for the band edges over many further k-points) on 16 vCPUs (Intel Xeon).", "Together these used 38 vCPU-minutes."]}}